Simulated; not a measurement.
{"property": "segregation of a dopant, solute or vacancy to a planar fault", "host": "Pt", "host_structure": "fcc", "fault": "intrinsic stacking fault on (1 1 1)", "guest": "Mn on a site of Pt", "series": ["Guests on sites of Pt at the intrinsic stacking fault on (1 1 1) in fcc Pt"], "definition": "A segregation energy is that of the cell with the guest at a site, less that with it at the reference, 12.6 Å from the fault's middle. A negative one means that the fault binds the guest.", "method": "r²SCAN, with plane waves and PAW, in a fixed periodic cell of 132 sites, in which the faults lie 25 Å apart and the guest 9.7 Å from its images. The learned potential PET-MAD, which knows no charge, relaxed 15 starts, with the guest or its neighbours pushed off each site. r²SCAN relaxed every atom, from each ideal site, keeping each start's symmetry. The plane waves faded out smoothly about a cutoff of 570 eV, with Gaussian smearing of 0.2 eV, and energies are taken to zero width. It was relaxed on 4×4×1 k-points, and its energy is on 7×7×2. The DFT code's search for lower electronic states ran on each final structure, on the coarser mesh, and included magnetic ones. PBEsol and RPBE repeated the main sites as single points on r²SCAN's structures, at 360 and 360 eV. The structures were scaled by 0.994 for PBEsol and 1.013 for RPBE, which brings the pure host to that functional's own volume. There is no spin–orbit coupling, and no vibration or temperature. Neighbours are listed out to 3.40 Å, or to 1.22 times the nearest one's distance if that is more.", "known_errors": "No segregation energy has been checked directly. The changes that they imply in an intrinsic fault's energy missed their check against four measured alloys of Cu and Ag, with 5 to 10% of solute: all fell, as measured, but the median error was 75% (8 mJ/m²), and the three of Cu fell too far. Wider or longer cells, or denser k-meshes, moved the energies of ten substitutional solutes in nonmagnetic elemental metals by 0.005 eV (5%) on average, and at most by 0.02. Larger cells weren't tried in compounds. A search with three times the starts and no symmetry changed one of 13 cases drawn at random, none of them an interstitial, by over 0.01 eV. That was Ni in TiN, by 0.06, which can leave its site in several directions. A metal's expansion is an estimate, corrected by the finer mesh's stress and a guessed stiffness, and can differ by 0.05 Å from its relaxed structure's.", "segregation_energy_on_the_site_nearest_the_fault's_middle_eV": {"r2SCAN": 0.012, "PBEsol": 0.011, "RPBE": 0.003}, "agreement": "A method is within 0.01 of zero, so the sign is unsure. They span 0.009, or 104% of their mean size.", "lowest_site_near_the_fault": {"height_ang": -3.46, "segregation_energy_eV": {"r2SCAN": -0.054, "PBEsol": -0.037, "RPBE": -0.042}}, "sites": [{"height_ang": -1.17, "segregation_energy_eV": {"r2SCAN": 0.012, "PBEsol": 0.011, "RPBE": 0.003}, "r2SCAN": {"without_the_guest": {"stacking": "hexagonal", "neighbours_ang": "6 Pt at 2.787, 3 Pt at 2.806, 3 Pt at 2.832", "bader_charge_e": -0.01}, "neighbours_ang": "6 Pt at 2.762, 6 Pt at 2.782", "move_off_the_site_ang": 0.04, "bader_charge_e": 1.13, "moment_muB": 4.05, "segregation_on_the_coarser_mesh_eV": 0.021}}, {"height_ang": -3.46, "segregation_energy_eV": {"r2SCAN": -0.054, "PBEsol": -0.037, "RPBE": -0.042}, "r2SCAN": {"without_the_guest": {"stacking": "cubic", "neighbours_ang": "3 Pt at 2.781, 6 Pt at 2.787, 3 Pt at 2.806", "bader_charge_e": 0.01}, "neighbours_ang": "9 Pt at 2.759, 3 Pt at 2.768", "move_off_the_site_ang": 0.04, "bader_charge_e": 1.13, "moment_muB": 4.03, "segregation_on_the_coarser_mesh_eV": -0.064}}, {"height_ang": -5.73, "segregation_energy_eV": {"r2SCAN": -0.027}, "r2SCAN": {"without_the_guest": {"stacking": "cubic", "neighbours_ang": "6 Pt at 2.783, 6 Pt at 2.787", "bader_charge_e": 0.0}, "neighbours_ang": "3 Pt at 2.744, 3 Pt at 2.750, 6 Pt at 2.758", "move_off_the_site_ang": 0.0, "bader_charge_e": 1.13, "moment_muB": 4.01, "segregation_on_the_coarser_mesh_eV": -0.052}}, {"height_ang": -10.28, "segregation_energy_eV": {"r2SCAN": 0.001}, "r2SCAN": {"without_the_guest": {"stacking": "cubic", "neighbours_ang": "12 Pt at 2.787", "bader_charge_e": 0.0}, "neighbours_ang": "6 Pt at 2.753, 6 Pt at 2.759", "move_off_the_site_ang": 0.0, "bader_charge_e": 1.13, "moment_muB": 4.01, "segregation_on_the_coarser_mesh_eV": -0.004}}, {"height_ang": -12.56, "role": "the reference", "stands_at_eV": 0.0, "r2SCAN": {"without_the_guest": {"stacking": "cubic", "neighbours_ang": "12 Pt at 2.787", "bader_charge_e": 0.0}, "neighbours_ang": "6 Pt at 2.753, 6 Pt at 2.759", "move_off_the_site_ang": 0.0, "bader_charge_e": 1.13, "moment_muB": 4.01}}], "change_in_the_fault's_energy_for_each_percent_of_those_sites_mJ_per_m2": {"about": "It's an estimate for dilute guests spread at random, with no segregation. One part sums the energies on the 6 atomic planes of Pt nearest the fault, and is uncertain by about 0.7, from the reference alone. The other is from the fault's own stress, as each per cent changes the lattice by −0.025%, taken as alike along all axes.", "r2SCAN": -4.3, "its_parts": {"from_the_sites": -3.3, "from_the_lattice": -1.0}}, "relaxation_volume_at_the_reference_from_the_cell's_pressure_r2SCAN_ang3": -1.1, "clean_fault_r2SCAN": {"energy_mJ_per_m2": 336, "expansion_along_the_normal_ang": 0.08, "volume_for_each_site_ang3": 15.36}, "perfect_crystal_r2SCAN": {"space_group": "Fm-3m (225)", "unstrained_cell_to_which_the_indices_refer": {"a_ang": 3.942, "b_ang": 3.942, "c_ang": 3.942, "alpha": 90.0, "beta": 90.0, "gamma": 90.0}, "bulk_modulus_at_fixed_shape_and_sites_GPa": 271}, "structures_r2SCAN": {"about": "The atoms are those nearest the guest, in Å from it, with z along the fault's normal.", "cell_ang": [[8.361, -4.827, 0.0], [0.0, 9.655, 0.0], [0.0, 0.0, 25.116]], "at_a_height_of_-1.17_ang": ["Mn 0.000 0.000 0.000", "Pt 1.374 2.395 -0.034", "Pt 2.761 -0.007 -0.034", "Pt -1.387 -2.388 -0.034", "Pt 1.387 -2.388 -0.034", "Pt -2.761 -0.007 -0.034", "Pt -1.374 2.395 -0.034", "Pt 1.399 0.808 2.263", "Pt 0.000 -1.615 2.263", "Pt -1.399 0.808 2.263", "Pt 1.377 0.795 -2.285", "Pt 0.000 -1.590 -2.285", "Pt -1.377 0.795 -2.285", "Pt -2.792 -1.612 2.288", "Pt 2.792 -1.612 2.288", "Pt 0.000 3.224 2.288", "Pt -2.802 -1.618 -2.329", "Pt 2.802 -1.618 -2.329", "Pt 0.000 3.236 -2.329", "Pt 0.000 0.000 4.565", "Pt 4.173 2.409 -0.043", "Pt 0.000 -4.818 -0.043", "Pt -4.173 2.409 -0.043", "Pt 2.782 3.220 2.284", "Pt 4.179 0.800 2.284", "Pt -1.397 -4.019 2.284", "Pt 1.397 -4.019 2.284", "Pt -4.179 0.800 2.284", "Pt -2.782 3.220 2.284", "Pt 2.770 3.211 -2.336"], "at_the_reference": ["Mn 0.000 0.000 0.000", "Pt 1.379 0.796 -2.247", "Pt -1.379 -0.796 2.247", "Pt 1.379 -0.796 2.247", "Pt 0.000 -1.592 -2.247", "Pt 0.000 1.592 2.247", "Pt -1.379 0.796 -2.247", "Pt 1.379 2.389 0.000", "Pt 2.759 0.000 0.000", "Pt -1.379 -2.389 0.000", "Pt 1.379 -2.389 0.000", "Pt -2.759 0.000 0.000", "Pt -1.379 2.389 0.000", "Pt 2.799 1.616 2.272", "Pt -2.799 -1.616 -2.272", "Pt 0.000 -3.232 2.272", "Pt 2.799 -1.616 -2.272", "Pt -2.799 1.616 2.272", "Pt 0.000 3.232 -2.272", "Pt 1.393 0.804 4.532", "Pt -1.393 -0.804 -4.532", "Pt 0.000 -1.609 4.532", "Pt 1.393 -0.804 -4.532", "Pt -1.393 0.804 4.532", "Pt 0.000 1.609 -4.532", "Pt -4.167 -0.794 2.270", "Pt 2.771 3.212 -2.270", "Pt -2.771 -3.212 2.270", "Pt 4.167 0.794 -2.270", "Pt -1.396 -4.006 -2.270"]}, "run_times": ["r²SCAN relaxation of the perfect crystal, in the DFT code (1 atoms): 16 s on 8 vCPUs (AMD EPYC).", "r²SCAN relaxation of a fault, with single points of it and of the perfect crystal, in the DFT code (11 atoms): 445 s on 16 vCPUs (AMD EPYC).", "a search of a guest's sites and forms on the learned potential PET-MAD (132 atoms): 83 s on 16 vCPUs (AMD EPYC).", "r²SCAN runs of the wide cell without a guest, in the DFT code, 2 runs (132 atoms): 125 to 540 s each on 16 vCPUs (AMD EPYC, Intel Xeon 6975P-C).", "r²SCAN relaxation and single point of a guest at one site, in the DFT code, 5 runs (132 atoms): 1,772 to 3,001 s each on 16 vCPUs (AMD EPYC, AMD EPYC 9755, Intel Xeon, Intel Xeon 6975P-C).", "PBEsol search for the perfect crystal's volume, in the DFT code (1 atoms): 5 s on 8 vCPUs (AMD EPYC).", "PBEsol single points on r²SCAN's structures, in the DFT code, 3 runs (132 atoms): 854 to 1,277 s each on 16 vCPUs (Intel Xeon, Intel Xeon 6975P-C).", "RPBE search for the perfect crystal's volume, in the DFT code (1 atoms): 5 s on 8 vCPUs (AMD EPYC).", "RPBE single points on r²SCAN's structures, in the DFT code, 3 runs (132 atoms): 652 to 1,440 s each on 16 vCPUs (AMD EPYC 9755, Intel Xeon)."]}